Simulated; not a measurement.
{"formula": "Cu3Ag", "space_group": "Cmmm", "property": "relaxed structure and formation energy", "method": {"name": "r²SCAN", "program": "dft", "known_error": "On alloys and other crystals with few anions or none in our tests, it missed measured formation enthalpies by 0.05 eV per atom and volumes by 1.5% on average. Its competing phases and elements may have used any of our builds. Put on one zero, their energies agreed within 0.13 meV per atom in nine of ten, but about one magnetic run in fifty ended in another state."}, "notes": ["A learned potential took the relaxation's first steps, and DFT finished it. No distortion of lower symmetry was looked for, except any that an order of spins or orbitals brings, so the crystal may be unstable against one.", "The hull is built from a list of measured and predicted phases of these elements, in the same method. Most of those were relaxed by a learned potential and then loosely by DFT, which in a few left the potential's cell as it was.", "In our tests the cohesive energies of 22 transition metals missed by 0.4 eV per atom on average, and a compound carries its elements' errors in proportion.", "The states at the Fermi level are averaged over about 0.1 eV.", "A label such as Cu1 counts that element's sites, in the structure's order.", "The formation energy is relative to fcc Cu and fcc Ag."], "structure": {"cell": {"a": 5.44, "b": 14.135, "c": 2.697}, "sites": [["Cu", "4e", 0.25, 0.25, 0], ["Cu", "4g", 0.2191, 0, 0], ["Cu", "4j", 0, 0.1296, 0.5], ["Ag", "4j", 0, 0.3802, 0.5]], "relaxed_in": "r²SCAN", "before_relaxation": {"source": "a calculated one from the Open Quantum Materials Database", "space_group": "Cmmm", "cell": {"a": 5.54, "b": 14.054, "c": 2.749}, "sites": [["Cu", "4e", 0.25, 0.25, 0], ["Cu", "4g", 0.218, 0, 0], ["Cu", "4j", 0, 0.13, 0.5], ["Ag", "4j", 0, 0.3804, 0.5]]}}, "values": {"formation_energy_eV_per_atom": 0.1, "energy_above_hull_meV_per_atom": 100, "cohesive_energy_eV_per_atom": 3.54, "band_gap_eV": 0.0, "states_at_fermi_level_per_eV_per_atom": 0.28, "unenhanced_sommerfeld_coefficient_mJ_per_K2_per_mol_of_atoms": 0.67, "density_g_per_cm3": 9.56, "volume_Å3_per_atom": 12.96, "magnetic_order": "none", "dimensions_of_bonding": 3, "is_polar": false, "nearest_neighbours_Å": {"Cu–Cu": 2.38, "Cu–Ag": 2.65}, "neighbours": {"Cu1": "8 Cu (4 at 2.56, 2 at 2.70 and 2 at 2.72 Å) and 4 Ag at 2.66 Å [cuboctahedron]", "Cu2": "8 Cu (7 at 2.38 to 2.70 and 1 at 3.06 Å) and 4 Ag at 2.65 Å [cuboctahedron]", "Cu3": "10 Cu (4 at 2.56, 4 at 2.57 and 2 at 2.70 Å) and 2 Ag at 2.72 Å [cuboctahedron]", "Ag": "10 Cu (4 at 2.65, 4 at 2.66 and 2 at 2.72 Å) and 2 Ag at 2.70 Å [cuboctahedron]"}, "lowest_mixture_of_other_formulas": [{"formula": "Cu", "share_of_atoms": 0.75}, {"formula": "Ag", "share_of_atoms": 0.25}], "energy_above_that_mixture_meV_per_atom": 100}, "notes_on_the_results": {"notes": ["Another structure of this formula, one from OQMD in space group P4/nmm, lies 42 meV per atom below the crystal. That structure has a formation energy of 0.058 eV per atom and 12.9 Å³ per atom, and is listed with 8 atoms in its primitive cell. On its own mesh of k-points, that structure's gap is zero in r²SCAN.", "No lower state came from starting with parallel spins."]}, "run_times": {"relaxation_and_ground_state": ["The learned potential PET-MAD, first guess at the structure, which DFT may not use (8 atoms): 9 s on 4 vCPUs (AMD EPYC).", "r²SCAN single point, 5 runs (8 atoms): from 13 s (320 k-points, light settings) to 32 s (900 k-points) on 4 vCPUs (Intel Xeon), summing to 1.8 min.", "r²SCAN relaxation (8 atoms, 360 k-points, 6 steps): 9 s on 16 vCPUs (Intel Xeon).", "r²SCAN single point with band energies (8 atoms, 400 k-points, bands at 338 k-points): 14 s on 16 vCPUs (Intel Xeon).", "Together these used 14 vCPU-minutes."]}}